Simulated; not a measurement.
{"formula": "BaSbSe2F", "space_group": "P-1", "property": "band gap under pressure", "method": {"name": "r²SCAN+rVV10, from cells of slightly less and more volume with the shape and atoms relaxed, at 0 K", "program": "dft", "known_error": "In our tests of r²SCAN on nine mostly stiff crystals without moments, the gap's dE/d ln V was on average 1.0 eV from the measured one and its dE/dP 7 meV per GPa, though a soft crystal's error per GPa can be many times that."}, "notes": ["Its molecules, chains or layers are only weakly bound to one another, so the modulus, and any slope per GPa, is rough.", "The slopes leave out spin–orbit coupling, which can change them.", "The remaining notes are on the crystal's structure and ground state.", "The gap in r²SCAN+rVV10 is typically 20 to 30% too narrow, by our tests."], "structure": {"cell": {"a": 6.23, "b": 6.332, "c": 13.815, "alpha": 85.1, "beta": 85.35, "gamma": 89.83}, "sites": [["Ba", "2i", 0.228, 0.476, 0.1078], ["Ba", "2i", 0.272, 0.0154, 0.8935], ["Sb", "2i", 0.2351, 0.9694, 0.3745], ["Sb", "2i", 0.2696, 0.621, 0.6253], ["Se", "2i", 0.1554, 0.3748, 0.3823], ["Se", "2i", 0.2114, 0.957, 0.1945], ["Se", "2i", 0.2876, 0.5282, 0.8044], ["Se", "2i", 0.3372, 0.03, 0.6284], ["F", "2i", -0.0001, 0.7511, 0.0016], ["F", "2i", 0.5003, 0.746, 0.0018]], "relaxed_in": "r²SCAN+rVV10", "starting_structure": "a measured one from the Crystallography Open Database"}, "values": {"gap_slope_with_pressure_meV_per_GPa": -124, "gap_slope_with_log_volume_eV": 3.17, "least_direct_gap_slope_with_log_volume_eV": 2.16, "hydrostatic_bulk_modulus_GPa": 25.5}, "ground_state": {"method": "r²SCAN+rVV10", "program": "dft", "energy_above_hull_meV_per_atom": 0, "band_gap_eV": 1.42, "band_gap_with_spin_orbit_eV": 1.34, "magnetic_order": "none"}, "notes_on_the_results": {"notes": ["With 2% less and more volume (steps of 0.02 in ln V), and the shape and atoms relaxed, the pressure changes by +0.56 and −0.47 GPa, which is a bulk modulus of 25.5 GPa. Each 1% of volume changes a by 0.20%, b by 0.26% and c by 0.50%, and the angles too.", "The r²SCAN+rVV10 gap changes by −60 meV when squeezed and by +66 meV when stretched, so dE/d ln V is 3.17 eV and dE/dP is −123.9 meV per GPa.", "The least direct gap changes by −42 meV when squeezed and by +44 meV when stretched, so its dE/d ln V is 2.16 eV and its dE/dP is −84.4 meV per GPa."]}, "run_times": {"this_property": ["r²SCAN+rVV10 relaxation in a fixed cell, 9 runs (20 atoms, 72 k-points): from 27 s (1 step) to 99 s (6 steps) on 16 vCPUs (AMD EPYC), summing to 10 min.", "r²SCAN+rVV10 single point with band energies, 3 runs (20 atoms, 18 k-points, bands at 64 k-points): 19 to 25 s each on 16 vCPUs (AMD EPYC), summing to 68 s.", "Together these used 3.1 vCPU-hours."]}}